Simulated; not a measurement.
{"material": "amorphous Si₀.₅Y₀.₅O₁.₀₇N₀.₄₆ on GaN", "family": "amorphous insulators on GaN and silicon carbide", "design": {"channel": "GaN", "host": "Si", "guest": "Y", "share": 0.5, "nitrogen": 0.3}, "what": "one cell of amorphous Si₀.₅Y₀.₅O₁.₀₇N₀.₄₆", "formula": "Y22N20O47Si22", "method": "Quenched from the melt with the learned potential PET-MAD, which also gave the vibrations, and relaxed with its cell in r²SCAN (our DFT code). The gap with vibrations is from one snapshot, so its difference from the gap at rest is noisy. A gap is at Γ. It passes over one filled level for every 20 anions, and up to as many empty ones that are spread over fewer than ten atoms. The optical permittivity is from r²SCAN in VASP.", "check_against_measurements": {"summary": "Barriers for holes were compared with 18 photoemission values from three groups, mostly of simple oxides on GaN. A change of insulator within one group's values was 0.63 eV off, against 1.03 eV for predicting no change, but among the metal oxides alone it was hardly better than predicting no change. Barriers for electrons failed the same check (1.6 eV off, no better than no change), and oxynitrides, the interface's own dipole and the other properties are unchecked.", "properties": {"barrier for holes": {"bar": "missed, with an error in a change of 0.63 eV, where 0.5 was allowed and predicting no change gives 1.03", "least_change_taken_as_resolved": "0.65 eV"}}, "failed": {"barrier for electrons": "an error in a change of 1.63 eV, against a bar of 0.50 and 1.60 for predicting no change"}}, "known_limit": "Against 12 measured cases on GaN and SiC, ten of this method's conduction edges were within about 0.8 eV, as often high as low. MgO's was about 3 eV too low, and that of an oxide of Al and Ti 1.5 eV too high. So a change in the barrier for electrons between insulators was no better than predicting none.", "caveats": ["By our own rule, a cell is partly crystallised if its cations' strongest Bragg peak is over half a perfect crystal's. Glassy ones have 0.15 to 0.4 of it, and some lie between.", "The hybrid's gaps of these glasses can miss those of real films by about 2 eV either way. Silica's is 9.9 eV against a measured 8.9 (Afanas'ev and Stesmans, 2000), and MgO's barriers on GaN are 2.3 eV for holes and 0.1 for electrons, against a measured 1.2 and 2.8 (Supardan and colleagues, 2019)."], "quench_ps": 13.8, "partly_crystallised": false, "density_g_cm3": 3.888, "optical_permittivity_zz": 3.429, "gap_ev": {"r2scan": 3.661, "hse06": 4.546, "dielectric_dependent_pbe0": 5.62, "dielectric_dependent_pbe0_with_vibrations": 5.536}, "cations": {"Si": {"anions_around": 4.0, "median_bond_angstrom": 1.678}, "Y": {"anions_around": 6.455, "median_bond_angstrom": 2.339}}, "largest_force_left_ev_angstrom": 0.046, "structure_from_learned_potential": {"lattice_angstrom": [[11.567, 0.0, 0.0], [0.0, 11.567, 0.0], [0.0, 0.0, 11.567]], "sites_fractional": [["O", 0.0303, 0.7604, 0.335], ["O", 0.4711, 0.521, 0.6579], ["O", 0.1495, 0.9701, 0.8493], ["Si", 0.2137, 0.3216, 0.1581], ["N", 0.4802, 0.8382, 0.9428], ["Y", 0.2544, 0.8668, 0.725], ["Si", 0.6926, 0.9928, 0.4047], ["O", 0.8442, 0.8993, 0.1201], ["Y", 0.6779, 0.8395, 0.0388], ["Y", 0.5856, 0.237, 0.4964], ["O", 0.5978, 0.7171, 0.6324], ["O", 0.1464, 0.6588, 0.1265], ["N", 0.201, 0.1905, 0.6616], ["N", 0.089, 0.5851, 0.5058], ["O", 0.3007, 0.4226, 0.1074], ["Y", 0.4263, 0.1335, 0.7514], ["Si", 0.3869, 0.1982, 0.0307], ["Y", 0.9304, 0.9383, 0.296], ["O", 0.7199, 0.7391, 0.8837], ["Y", 0.7965, 0.4724, 0.3944], ["O", 0.6891, 0.5445, 0.0633], ["Si", 0.2834, 0.2212, 0.5445], ["Si", 0.718, 0.4052, 0.0517], ["Si", 0.1407, 0.584, 0.864], ["O", 0.5044, 0.709, 0.3995], ["N", 0.0157, 0.1811, 0.5033], ["O", 0.3937, 0.0711, 0.9571], ["O", 0.7394, 0.8802, 0.3262], ["Si", 0.8767, 0.195, 0.4554], ["O", 0.3501, 0.6878, 0.231], ["N", 0.1544, 0.9736, 0.5665], ["O", 0.4858, 0.1862, 0.1267], ["Si", 0.2043, 0.9987, 0.4334], ["O", 0.7809, 0.1399, 0.7843], ["N", 0.2661, 0.1918, 0.1205], ["O", 0.6921, 0.3802, 0.9176], ["Y", 0.3856, 0.7006, 0.0341], ["N", 0.918, 0.9977, 0.9112], ["Si", 0.3276, 0.3887, 0.3782], ["N", 0.2666, 0.362, 0.5082], ["O", 0.984, 0.4106, 0.6163], ["Si", 0.3258, 0.426, 0.9691], ["N", 0.5772, 0.0787, 0.3651], ["N", 0.2146, 0.708, 0.9036], ["O", 0.6799, 0.5153, 0.7349], ["Y", 0.1877, 0.0266, 0.0373], ["Si", 0.5522, 0.3817, 0.2665], ["Si", 0.0352, 0.051, 0.8377], ["Si", 0.9979, 0.6429, 0.4047], ["N", 0.0129, 0.6175, 0.946], ["O", 0.3529, 0.5305, 0.3927], ["O", 0.649, 0.9159, 0.5194], ["Y", 0.8252, 0.5968, 0.8493], ["O", 0.2562, 0.1373, 0.4247], ["Si", 0.9526, 0.949, 0.0465], ["Y", 0.9428, 0.2377, 0.0216], ["O", 0.0032, 0.0614, 0.1212], ["N", 0.3859, 0.2989, 0.9214], ["O", 0.5588, 0.9799, 0.1107], ["Y", 0.4003, 0.0962, 0.2815], ["O", 0.5705, 0.7174, 0.1339], ["O", 0.6543, 0.3533, 0.3589], ["O", 0.9813, 0.5278, 0.3149], ["O", 0.0818, 0.3454, 0.1182], ["Y", 0.009, 0.5179, 0.1267], ["Si", 0.0893, 0.1028, 0.6037], ["O", 0.9968, 0.0823, 0.7089], ["O", 0.4147, 0.5292, 0.9383], ["N", 0.326, 0.9164, 0.1185], ["O", 0.7766, 0.2503, 0.5461], ["O", 0.6306, 0.3428, 0.147], ["Y", 0.662, 0.1334, 0.1705], ["O", 0.5755, 0.2682, 0.7096], ["Si", 0.6002, 0.5753, 0.6317], ["Y", 0.7834, 0.3074, 0.7332], ["O", 0.4166, 0.1863, 0.5688], ["O", 0.8529, 0.4007, 0.0908], ["Y", 0.5308, 0.4145, 0.8176], ["O", 0.8971, 0.3093, 0.3682], ["O", 0.6597, 0.5405, 0.5104], ["O", 0.1215, 0.9763, 0.3216], ["Y", 0.0663, 0.3676, 0.4412], ["Y", 0.588, 0.8517, 0.7802], ["O", 0.3232, 0.9295, 0.3903], ["N", 0.4393, 0.3101, 0.3293], ["Si", 0.4362, 0.6202, 0.3154], ["N", 0.0686, 0.8587, 0.059], ["Y", 0.205, 0.8122, 0.2424], ["O", 0.0842, 0.1697, 0.9037], ["O", 0.7332, 0.6155, 0.2758], ["O", 0.8683, 0.6524, 0.4583], ["O", 0.6786, 0.9733, 0.8922], ["O", 0.1957, 0.4543, 0.9159], ["Si", 0.023, 0.5499, 0.6351], ["Si", 0.6332, 0.6035, 0.1799], ["Y", 0.0971, 0.3314, 0.7717], ["Si", 0.4428, 0.9467, 0.0331], ["O", 0.319, 0.7462, 0.5958], ["Si", 0.7796, 0.0701, 0.9029], ["N", 0.8188, 0.0748, 0.3908], ["Y", 0.4518, 0.8622, 0.5215], ["O", 0.2106, 0.3643, 0.2948], ["N", 0.1408, 0.5364, 0.7261], ["O", 0.9319, 0.3495, 0.8518], ["Y", 0.6971, 0.7325, 0.445], ["Si", 0.1037, 0.7269, 0.0064], ["O", 0.9196, 0.6195, 0.695], ["N", 0.7734, 0.1511, 0.0246], ["Y", 0.2863, 0.5669, 0.5845], ["N", 0.4295, 0.9506, 0.6987], ["N", 0.5236, 0.5238, 0.2409]]}, "structure_after_r2scan": {"lattice_angstrom": [[11.481, -0.008, 0.015], [-0.008, 11.414, -0.148], [0.015, -0.148, 11.756]], "sites_fractional": [["O", 0.0286, 0.755, 0.3348], ["O", 0.4717, 0.5221, 0.6623], ["O", 0.149, 0.9691, 0.8511], ["Si", 0.2128, 0.326, 0.1584], ["N", 0.4791, 0.8318, 0.9479], ["Y", 0.255, 0.865, 0.7259], ["Si", 0.6921, 0.9889, 0.4011], ["O", 0.8349, 0.9173, 0.1184], ["Y", 0.675, 0.8328, 0.0379], ["Y", 0.5843, 0.2354, 0.4845], ["O", 0.6058, 0.7137, 0.6331], ["O", 0.1493, 0.6648, 0.1229], ["N", 0.207, 0.1899, 0.6608], ["N", 0.0919, 0.5887, 0.5091], ["O", 0.2977, 0.4281, 0.1054], ["Y", 0.4231, 0.1384, 0.7502], ["Si", 0.3884, 0.1987, 0.0321], ["Y", 0.9274, 0.9324, 0.294], ["O", 0.7153, 0.7295, 0.8842], ["Y", 0.7972, 0.4657, 0.3951], ["O", 0.6886, 0.5529, 0.0678], ["Si", 0.2872, 0.219, 0.5433], ["Si", 0.7178, 0.4123, 0.0492], ["Si", 0.141, 0.5839, 0.864], ["O", 0.5041, 0.7117, 0.4033], ["N", 0.0155, 0.1807, 0.5109], ["O", 0.393, 0.0676, 0.9601], ["O", 0.7415, 0.8718, 0.327], ["Si", 0.878, 0.1919, 0.4581], ["O", 0.3473, 0.686, 0.2373], ["N", 0.1567, 0.9712, 0.5648], ["O", 0.4883, 0.1875, 0.1263], ["Si", 0.2026, 0.9973, 0.4332], ["O", 0.7742, 0.1306, 0.7782], ["N", 0.2664, 0.1946, 0.1197], ["O", 0.6959, 0.3955, 0.9147], ["Y", 0.3806, 0.6986, 0.0417], ["N", 0.9176, 0.0046, 0.9113], ["Si", 0.33, 0.3874, 0.379], ["N", 0.2706, 0.3604, 0.5072], ["O", 0.984, 0.4138, 0.6133], ["Si", 0.3244, 0.4249, 0.9692], ["N", 0.5768, 0.0739, 0.3596], ["N", 0.214, 0.7106, 0.9054], ["O", 0.6851, 0.5075, 0.7253], ["Y", 0.1872, 0.0271, 0.0371], ["Si", 0.554, 0.3796, 0.261], ["Si", 0.0365, 0.0535, 0.8382], ["Si", 0.9991, 0.6402, 0.4092], ["N", 0.0129, 0.6151, 0.9471], ["O", 0.3538, 0.5312, 0.3965], ["O", 0.6468, 0.9166, 0.5146], ["Y", 0.8278, 0.5894, 0.8466], ["O", 0.2568, 0.1357, 0.4236], ["Si", 0.9481, 0.959, 0.0461], ["Y", 0.9438, 0.2439, 0.0151], ["O", 0.0041, 0.0735, 0.1164], ["N", 0.3881, 0.2968, 0.924], ["O", 0.5581, 0.9805, 0.111], ["Y", 0.4013, 0.0853, 0.2742], ["O", 0.5696, 0.7231, 0.1479], ["O", 0.6622, 0.3402, 0.3415], ["O", 0.9846, 0.522, 0.3202], ["O", 0.0801, 0.3515, 0.1205], ["Y", 0.0066, 0.5252, 0.1324], ["Si", 0.0917, 0.1013, 0.6055], ["O", 0.0008, 0.0818, 0.7108], ["O", 0.4133, 0.5306, 0.9411], ["N", 0.3254, 0.9195, 0.1229], ["O", 0.7733, 0.2526, 0.5424], ["O", 0.6276, 0.348, 0.1373], ["Y", 0.6666, 0.1351, 0.165], ["O", 0.5713, 0.2679, 0.7172], ["Si", 0.6026, 0.5701, 0.6293], ["Y", 0.7764, 0.3014, 0.7304], ["O", 0.4209, 0.1805, 0.5658], ["O", 0.8529, 0.4065, 0.0894], ["Y", 0.5322, 0.4215, 0.8197], ["O", 0.9017, 0.303, 0.3709], ["O", 0.6524, 0.5305, 0.5054], ["O", 0.1173, 0.9765, 0.3239], ["Y", 0.0688, 0.3667, 0.4423], ["Y", 0.5849, 0.8459, 0.7851], ["O", 0.3204, 0.9243, 0.3883], ["N", 0.4433, 0.3089, 0.3298], ["Si", 0.4355, 0.6211, 0.3197], ["N", 0.0595, 0.8617, 0.0606], ["Y", 0.2042, 0.8124, 0.2454], ["O", 0.0875, 0.1758, 0.8998], ["O", 0.7369, 0.6124, 0.2795], ["O", 0.8687, 0.6482, 0.4632], ["O", 0.679, 0.9681, 0.8969], ["O", 0.1964, 0.4515, 0.911], ["Si", 0.0248, 0.554, 0.6354], ["Si", 0.6339, 0.6069, 0.1866], ["Y", 0.0935, 0.332, 0.7661], ["Si", 0.4417, 0.9456, 0.0346], ["O", 0.3229, 0.7466, 0.5963], ["Si", 0.776, 0.0717, 0.8997], ["N", 0.8203, 0.0694, 0.3933], ["Y", 0.4509, 0.8692, 0.5228], ["O", 0.2133, 0.366, 0.2948], ["N", 0.1419, 0.5374, 0.7264], ["O", 0.9269, 0.3502, 0.845], ["Y", 0.6973, 0.73, 0.4486], ["Si", 0.1012, 0.7296, 0.0053], ["O", 0.9233, 0.6268, 0.698], ["N", 0.7679, 0.1632, 0.0154], ["Y", 0.2886, 0.566, 0.5864], ["N", 0.4303, 0.9495, 0.704], ["N", 0.5247, 0.5244, 0.245]]}, "run_times": ["r²SCAN and HSE06 on the channel's crystal in our DFT code (4 atoms): 11 s on 16 vCPUs (Intel Xeon).", "melt, quench and vibrations of the glass with PET-MAD, 6 runs (111 atoms): 2,288 to 2,747 s each on 4 vCPUs (AMD EPYC).", "r²SCAN relaxation of the glass in our DFT code, 6 runs (111 atoms): 110 to 552 s each on 16 vCPUs (AMD EPYC, Intel Xeon).", "levels of the glass in our DFT code, once with HSE06 and twice with dielectric-dependent PBE0, 6 runs (111 atoms): 171 to 619 s each on 16 vCPUs (AMD EPYC, Intel Xeon).", "melt and quench of the insulator on the channel with PET-MAD, 10 runs (292 atoms): 843 to 2,122 s each on 16 vCPUs (AMD EPYC, Intel Xeon).", "r²SCAN relaxation of the stack in our DFT code, 10 runs (382 atoms): 373 to 959 s each on 16 vCPUs (AMD EPYC, Intel Xeon)."]}